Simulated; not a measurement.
{"property": "core-level binding energies and their shifts (XPS)", "surface": "hydroxylated monoclinic ZrO₂(-111), with 4.5 bridging OH per nm²", "species": "Hf(OMe)4 (tetramethoxohafnium), adsorbed whole. Its Hf is bonded to 2 O of the surface; 2 of its O are each bonded to 1 Zr of the surface. It accepts 1 hydrogen bond. Within the slab 1 Zr–O bond opened.", "structure_from": "r²SCAN+rVV10 in our DFT code relaxed it, after a search with a learned potential. It's the lowest structure found in which the adsorbate stays whole, and its reactions, which may lead lower, weren't searched for. In that functional it lies at -4.17 eV from the clean slab and the free adsorbate.", "series": ["Core levels after adsorption of compounds of Hf on hydroxylated monoclinic ZrO₂(-111), with 4.5 bridging OH per nm², changing the ligands", "Core levels after adsorption of Hf(OMe)4 on hydroxylated crystalline oxides, changing the oxide"], "slab": "The slab was cut from the bulk crystal, with 3 trilayers, of which the lowest is held. Water was split on it, at places that were sought with the learned potential PET-MAD and ranked in r²SCAN+rVV10. Its back has the same ending, which is held too. Here its cell has 24 H, 82 O, 36 Zr, Hf and 4 C in all, on 1.33 nm², which makes 0.75 of the added species per nm². Every OH bridges two Zr, whereas half of those on the like face of HfO₂ are terminal, so the two differ in their sites as well as their cation.", "definition": "A binding energy is the energy that takes one electron out of that atom's core shell, with the other electrons relaxed and the nuclei held, as in the main line of an X-ray photoelectron spectrum (XPS). It counts from the clean face's vacuum level, with the substrate's own lines held where they are on the clean face, as spectra are aligned in practice. A measured spectrum counts from the sample's Fermi level, and so lies several eV lower, so it's the distances between the lines here, the substrate's included, that compare with one. A shift is this line less the other, so that a positive one is a higher binding energy. Its initial-state part is the change in the depth of the shell's Kohn–Sham level without a hole, and its final-state part is the rest, which is negative where the hole is better screened. Satellites, multiplets and vibrations are left out.", "method": "Plane-wave PAW DFT in VASP 6.6.1, in r²SCAN, HSE06 and PBEsol, all on that one structure, with a cutoff of 450 eV, real-space projectors, Gaussian smearing of 0.05 eV, the Γ point, and the Coulomb kernel cut off across the vacuum. The PAW files are H, O, Zr_sv, Hf_sv_GW and C. Each energy is the difference of two self-consistent total energies, with and without the hole (ΔSCF). The hole is spherical and has no spin, and the rest of the core is frozen. The runs have no spin. The electron leaves the slab. Our own classical correction turns the thin slab, with a hole in every cell, into a thick solid with one hole. It treats the hole as a charge in a layered dielectric (after Komsa and Pasquarello, Phys. Rev. Lett. 110, 095505, 2013), whose permittivity is the slab's own answer to a field in r²SCAN. With a hole the bands' fillings are held, with few or no empty bands, so VASP's warnings of too few bands and of their order are expected. The energy is minimised until a step gains under 3 meV, or for at most 16 steps (twice, if those still gain over 30), in PBEsol from the ground state's orbitals, and then in each other functional from the last one's. That aims at the state which grows out of the ground state, though where the hole pulls an empty level down, electrons can drift into it. Charges are Bader's, from critic2, and count the hole's own. They're only a rough guide to a shift, since a hole makes its atom's basin swell, and the border between two atoms of one element moves easily. So a species' gain of Bader electrons overstates what the hole draws from the slab, most of all where its atom is bonded to the surface. A bond here is a distance within about 0.4 Å of the sum of two covalent radii.", "scale": "The calculation gives only differences, so each functional is made to match one measured line of each element, which no shift depends on: Hf 4f7/2 at 14.2 eV from the Fermi level in hafnium (as given by the X-Ray Data Booklet), with HSE06 made to match r²SCAN on HfCl4 gas instead; O 1s at 539.9 eV in H2O gas (as given by Ozaki et al., 2016); C 1s at 290.84 eV in CH4 gas (as given by Wang and Chong, 2025); Zr 3d5/2 at 178.8 eV from the Fermi level in zirconium (as given by the X-Ray Data Booklet), with HSE06 made to match r²SCAN on ZrCl4 gas instead. ", "known_errors": "Our lab check was on OH, water and small molecules on oxides, half of them on TiO₂. r²SCAN missed 14 measured shifts between two lines of one element in one sample by 0.30 eV on average, or 11% of their mean size (HSE06 by 0.31 eV and PBEsol by 0.29 eV), and by 1.1 at most, and had the right sign in 14 of the 14 of 0.2 eV or more. It missed 4 distances between lines of unlike elements by 0.34 eV on average, or 0.16% (HSE06 by 0.26 eV and PBEsol by 0.53 eV), and by 0.5 at most. That met our own marks. It had no case like this one, with such a species on this sort of substrate, so these values' errors may be larger. A transition metal's own line in a compound is less sure: r²SCAN missed 6 measured shifts of Ti, Cr, Fe and Co between gases by 0.45 eV on average, or 18% (HSE06 by 0.30 eV). The scale of Hf and Zr is set in a metallic crystal, and carries over to other materials less well. On such scales r²SCAN's binding energies of gases were off from measurements by -0.1 to +0.1 eV for Sn, -1.2 to -0.3 eV for Ti, -1.1 to -0.3 eV for Cr, +0.3 to +0.4 eV for Fe and +0.2 to +0.9 eV for Co (at most 0.3%), and no other element was tested. A distance between such a line and another element's has that error too, and shifts between like compounds should be surer. On the molecules by which we chose the PAW files, r²SCAN's shifts differed on average from those of all-electron PySCF, whose whole core relaxes, by 0.04 eV for Hf (2%; 3 molecules; 0.25 eV in the final-state part alone), 0.03 eV for O (2%; 8 molecules; 0.05 eV in the final-state part alone), 0.05 eV for C (1%; 10 molecules; 0.03 eV in the final-state part alone) and 0.05 eV for Zr (2%; 4 molecules; 0.05 eV in the final-state part alone). In tests on a few insulators and semiconductors, a line moved by 0.03 eV on average and 0.16 at most with the holes twice as far apart, at the same coverage (21 holes, in PBEsol); by 0.03 eV on average and 0.10 at most with a thicker slab (9 holes, in PBEsol); by 0.01 eV on average and 0.08 at most with a finer k-mesh (15 holes, in PBEsol); by 0.03 eV on average and 0.13 at most with a cutoff of 600 eV and exact projectors (9 holes, in r²SCAN). Between our thin slabs of one compound, the distance of the substrate's own lines from each other varies by up to about 0.4 eV (0.7 in SrTiO₃). No shift of a surface species from a free molecule was checked against measurements, and such a one also has the error of the face's vacuum level. The lines are for this coverage, and include the field of the species in the other cells. In three PBEsol tests outside metals, a quarter of the coverage moved a line by 0.14 to 0.37 eV, or 14 to 27% of the species' change to the vacuum level. A line also depends on its structure: bonds 0.02 Å shorter moved one molecule's Hf 4f by 0.22 eV.", "substrate": {"about": "Its own lines are of a hole on one atom near the clean slab's middle, which is only 5 Å under its outermost atoms, moved by their initial-state shifts to the mean of that element's atoms there.", "binding_energy_eV": {"Zr 3d5/2": {"r²SCAN": 186.1, "HSE06": 186.12, "PBEsol": 185.78}, "O 1s": {"r²SCAN": 534.66, "HSE06": 534.63, "PBEsol": 534.83}}, "standard_deviation_of_those_atoms'_levels_in_r²SCAN_eV": {"Zr": 0.05, "O": 0.22}, "electronic_permittivity_in_the_slab's_middle_in_r²SCAN": 4.9, "change_of_the_vacuum_level_from_the_clean_face's_in_r²SCAN_eV": -0.26}, "lines": [{"line": "Hf 4f7/2", "atom": "Hf1", "which_is": "Hf in Hf(OMe)4, bonded to 4 O, and to 2 O of the surface", "atoms_like_it_with_itself": 1, "bond_lengths_ang": {"O": [1.94, 2.02, 2.08, 2.14], "surface O": [2.13, 2.2]}, "height_over_the_clean_face's_outermost_heavy_atom_ang": 1.1, "binding_energy_eV": {"r²SCAN": 20.93, "HSE06": 20.92, "PBEsol": 20.58}, "shifts": [{"from": "free Hf(OMe)4's Hf bonded to 4 O", "eV": {"r²SCAN": -0.6, "HSE06": -0.62, "PBEsol": -0.62}, "initial-state_part_in_r²SCAN_eV": 0.64, "final-state_part_in_r²SCAN_eV": -1.24}], "in_r²SCAN": {"bader_charge_without_and_with_the_hole_e": [2.62, 2.76], "species'_gain_of_bader_electrons_with_the_hole": 0.32, "correction_for_the_hole's_images_already_included_eV": 2.7}}, {"line": "O 1s", "atom": "O2", "which_is": "O in Hf(OMe)4, bonded to C and Hf, and to Zr of the surface", "atoms_like_it_with_itself": 2, "bond_lengths_ang": {"C": [1.42], "Hf": [2.08], "surface Zr": [2.27]}, "height_over_the_clean_face's_outermost_heavy_atom_ang": 0.7, "binding_energy_eV": {"r²SCAN": 536.23, "HSE06": 536.21, "PBEsol": 536.34}, "shifts": [{"from": "the substrate's own line", "eV": {"r²SCAN": 1.57, "HSE06": 1.58, "PBEsol": 1.51}, "initial-state_part_in_r²SCAN_eV": 0.69, "final-state_part_in_r²SCAN_eV": 0.88}, {"from": "free Hf(OMe)4's O bonded to C and Hf", "eV": {"r²SCAN": -0.66, "HSE06": -0.66, "PBEsol": -0.67}, "initial-state_part_in_r²SCAN_eV": 0.66, "final-state_part_in_r²SCAN_eV": -1.32}], "in_r²SCAN": {"bader_charge_without_and_with_the_hole_e": [-1.25, -0.74], "species'_gain_of_bader_electrons_with_the_hole": 0.19, "range_of_the_like_atoms'_initial-state_shifts_from_this_one_eV": [0.0, 0.06], "correction_for_the_hole's_images_already_included_eV": 2.61}}, {"line": "C 1s", "atom": "C3", "which_is": "C in Hf(OMe)4, bonded to 3 H and O", "atoms_like_it_with_itself": 4, "bond_lengths_ang": {"H": [1.09, 1.1, 1.1], "O": [1.4]}, "height_over_the_clean_face's_outermost_heavy_atom_ang": 4.0, "binding_energy_eV": {"r²SCAN": 291.28, "HSE06": 291.29, "PBEsol": 291.24}, "shifts": [{"from": "free Hf(OMe)4's C bonded to 3 H and O", "eV": {"r²SCAN": -0.7, "HSE06": -0.72, "PBEsol": -0.7}, "initial-state_part_in_r²SCAN_eV": 0.21, "final-state_part_in_r²SCAN_eV": -0.91}], "in_r²SCAN": {"bader_charge_without_and_with_the_hole_e": [0.56, -0.52], "species'_gain_of_bader_electrons_with_the_hole": 0.15, "range_of_the_like_atoms'_initial-state_shifts_from_this_one_eV": [-0.24, 0.16], "correction_for_the_hole's_images_already_included_eV": 3.08}}, {"line": "O 1s", "atom": "O4", "which_is": "O in Hf(OMe)4, bonded to C and Hf", "atoms_like_it_with_itself": 2, "bond_lengths_ang": {"C": [1.41], "Hf": [2.02]}, "hydrogen_bonds": ["accepted from O, 1.80 Å from the H"], "height_over_the_clean_face's_outermost_heavy_atom_ang": 1.4, "binding_energy_eV": {"r²SCAN": 535.69, "HSE06": 535.64, "PBEsol": 535.82}, "shifts": [{"from": "the substrate's own line", "eV": {"r²SCAN": 1.03, "HSE06": 1.01, "PBEsol": 0.99}, "initial-state_part_in_r²SCAN_eV": 0.02, "final-state_part_in_r²SCAN_eV": 1.01}, {"from": "free Hf(OMe)4's O bonded to C and Hf", "eV": {"r²SCAN": -1.2, "HSE06": -1.23, "PBEsol": -1.18}, "initial-state_part_in_r²SCAN_eV": -0.01, "final-state_part_in_r²SCAN_eV": -1.19}], "in_r²SCAN": {"bader_charge_without_and_with_the_hole_e": [-1.22, -0.71], "species'_gain_of_bader_electrons_with_the_hole": 0.18, "range_of_the_like_atoms'_initial-state_shifts_from_this_one_eV": [0.0, 0.21], "correction_for_the_hole's_images_already_included_eV": 2.73}}, {"line": "Zr 3d5/2", "atom": "Zr5", "which_is": "surface Zr bonded to 6 O, and to O of the species", "atoms_like_it_with_itself": 2, "bond_lengths_ang": {"O": [2.07, 2.08, 2.09, 2.19, 2.2, 2.33], "species O": [2.27]}, "height_over_the_clean_face's_outermost_heavy_atom_ang": -1.5, "binding_energy_eV": {"r²SCAN": 186.1, "HSE06": 186.13, "PBEsol": 185.78}, "shifts": [{"from": "the substrate's own line", "eV": {"r²SCAN": 0.0, "HSE06": 0.01, "PBEsol": 0.0}, "initial-state_part_in_r²SCAN_eV": -0.07, "final-state_part_in_r²SCAN_eV": 0.07}], "in_r²SCAN": {"bader_charge_without_and_with_the_hole_e": [2.67, 2.72], "correction_for_the_hole's_images_already_included_eV": 2.34}}, {"line": "O 1s", "atom": "O6", "which_is": "surface O bonded to 3 Zr, and to Hf of the species", "atoms_like_it_with_itself": 1, "bond_lengths_ang": {"Zr": [2.2, 2.23, 2.34], "species Hf": [2.13]}, "height_over_the_clean_face's_outermost_heavy_atom_ang": -1.0, "binding_energy_eV": {"r²SCAN": 534.78, "HSE06": 534.82, "PBEsol": 534.95}, "shifts": [{"from": "the substrate's own line", "eV": {"r²SCAN": 0.12, "HSE06": 0.19, "PBEsol": 0.12}, "initial-state_part_in_r²SCAN_eV": 0.02, "final-state_part_in_r²SCAN_eV": 0.1}], "in_r²SCAN": {"bader_charge_without_and_with_the_hole_e": [-1.35, -0.83], "correction_for_the_hole's_images_already_included_eV": 2.44}}, {"line": "O 1s", "atom": "O7", "which_is": "surface O bonded to H and Zr, and to Hf of the species", "atoms_like_it_with_itself": 1, "bond_lengths_ang": {"H": [0.96], "Zr": [2.17], "species Hf": [2.2]}, "height_over_the_clean_face's_outermost_heavy_atom_ang": 0.9, "binding_energy_eV": {"r²SCAN": 536.3, "HSE06": 536.3, "PBEsol": 536.33}, "shifts": [{"from": "the substrate's own line", "eV": {"r²SCAN": 1.64, "HSE06": 1.67, "PBEsol": 1.5}, "initial-state_part_in_r²SCAN_eV": 0.45, "final-state_part_in_r²SCAN_eV": 1.19}], "in_r²SCAN": {"bader_charge_without_and_with_the_hole_e": [-1.33, -0.82], "correction_for_the_hole's_images_already_included_eV": 2.58}}], "agreement_of_the_functionals": {"shifts_whose_sign_they_agree_on": 8, "shifts_whose_sign_they_disagree_on": 0, "other_shifts_within_0.1_eV_of_zero_in_one_or_more": 1, "their_mean_span": "0.05 eV, or 6% of the shifts' mean size"}, "clean_face's_top_atoms'_binding_energies_in_r²SCAN_eV": ["O bonded to H and 2 Zr, 0.0 Å deep: 535.68", "O bonded to H and 2 Zr, 0.3 Å deep: 536.22", "Zr bonded to 7 O, 1.2 Å deep: 186.55", "O bonded to 3 Zr, 1.2 Å deep: 534.07", "Zr bonded to 6 O, 1.7 Å deep: 185.88", "O bonded to 4 Zr, 2.6 Å deep: 534.58", "Zr bonded to 7 O, 2.0 Å deep: 186.24", "O bonded to 3 Zr, 1.8 Å deep: 534.34", "O bonded to 3 Zr, 2.8 Å deep: 534.17"], "structure": {"about": "In Å, with z along the outward normal. The atoms with lines are numbered, and the rest of the species and the slab's nearest atoms follow.", "cell_ang": [[11.97, 0.0, 0.0], [-4.981, 11.115, 0.0], [0.0, 0.0, 25.0]], "atoms": ["Hf1 0.00 0.00 0.00", "O2 1.25 -1.60 -0.46", "C3 1.31 0.75 2.83", "O4 -1.55 -1.27 0.29", "Zr5 0.91 -1.93 -2.67", "O6 0.33 0.12 -2.10", "O7 0.96 1.96 -0.27", "O 0.48 0.18 1.87", "H 0.74 1.03 3.72", "H 2.09 0.05 3.14", "H 1.79 1.66 2.44", "C -1.55 -2.37 1.18", "H -2.58 -2.59 1.50", "H -1.15 -3.26 0.69", "H -0.95 -2.16 2.07", "C 1.73 -2.57 0.46", "H 2.80 -2.74 0.28", "H 1.20 -3.51 0.33", "H 1.59 -2.22 1.49", "C -2.76 1.51 -0.01", "O -1.64 1.12 -0.80", "H -3.19 2.43 -0.42", "H -3.51 0.71 0.01", "H -2.44 1.71 1.02", "H 0.48 2.74 0.03", "H -2.73 -1.98 -0.87", "O 0.83 -2.32 -4.71", "O 2.86 -1.31 -3.01", "O -0.38 -3.46 -2.09", "Zr -1.70 0.59 -2.90", "Zr 1.41 2.18 -2.38", "O 2.13 -3.71 -2.35", "O -1.22 -1.41 -3.46", "H -1.85 -5.01 -0.76", "H 4.41 -1.28 -0.80", "O -2.81 2.42 -2.97", "H 3.45 1.39 -0.68", "O 2.32 -6.32 -1.41", "O -3.61 -0.01 -2.52", "O 3.10 1.04 -1.50", "O 4.88 -2.04 -1.17", "O -0.37 2.16 -3.66", "O -3.29 -2.55 -1.44", "O 0.27 4.02 -2.03", "Zr -4.80 1.78 -2.84", "H 2.84 -5.70 -0.89", "O 2.41 1.31 -3.97", "O -5.18 3.75 -2.39"]}, "run_times": ["the ground state of a slab in VASP, in PBEsol and then r²SCAN and then HSE06, with its answer to a field (147 atoms): 3,251 s on 16 vCPUs (AMD EPYC).", "a core hole of a slab in VASP, in PBEsol and then r²SCAN and then HSE06, 7 runs (147 atoms): 1,910 to 3,327 s each on 16 vCPUs (AMD EPYC, Intel Xeon)."]}